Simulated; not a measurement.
{"formula": "Na2Tl3Br5", "space_group": "C2/m", "property": "spin–orbit splittings at the band edges", "method": {"name": "r²SCAN with spin–orbit coupling", "program": "dft", "known_error": "In our tests on 11 semiconductors with no atom heavier than tellurium, r²SCAN's split-off energies were typically 5% under the measured ones (in Carrier and Wei, arXiv:cond-mat/0403409), while its gaps are usually too narrow, and its spin splittings have had only one test against measurement (Sakano et al., arXiv:1205.3005)."}, "notes": ["The bands, and so the gap, were made self-consistent with spin–orbit coupling, with no atom moved.", "The crystal has an inversion, which with time reversal keeps every level twofold, so no band's spins are split.", "Coordinates of k are in the reciprocal axes of the conventional cell.", "The remaining notes are on the crystal's structure and ground state.", "Without spin–orbit coupling, the gap in r²SCAN+rVV10 of a halide of Tl or Pb is typically about 10% too narrow.", "With spin–orbit coupling a gap in r²SCAN+rVV10 is usually too narrow, so it needn't be nearer the real one than the gap without."], "structure": {"cell": {"a": 14.566, "b": 4.418, "c": 11.374, "beta": 120.82}, "sites": [["Na", "4i", 0.4001, 0, 0.5876], ["Tl", "2a", 0, 0, 0], ["Tl", "4i", 0.214, 0, 0.7976], ["Br", "2c", 0, 0, 0.5], ["Br", "4i", 0.1933, 0, 0.3294], ["Br", "4i", 0.4136, 0, 0.133]], "relaxed_in": "r²SCAN+rVV10", "starting_structure": "a calculated one from the Alexandria database"}, "values": {"r²SCAN_gap_without_the_coupling_eV": 2.79, "r²SCAN_gap_with_the_coupling_eV": 2.56, "valence_top_at": "zone-boundary point k = (1, 0, 0)", "conduction_bottom_at": "zone-boundary point k = (0.5, 0.5, −0.5)", "valence_spin_splitting_meV": 0, "valence_spin_splitting_coefficient_α_eV_Å": 0, "conduction_spin_splitting_meV": 0, "conduction_spin_splitting_coefficient_α_eV_Å": 0}, "ground_state": {"method": "r²SCAN+rVV10", "program": "dft", "energy_above_hull_meV_per_atom": 33, "magnetic_order": "none"}, "notes_on_the_results": {"notes": ["Without the coupling, neither edge is a threefold level that lies clear of the other bands, so no split-off energy is given."]}, "run_times": {"this_property": ["r²SCAN single point, 2 runs (10 atoms): 8 s (30 k-points) and 16 s (120 k-points) on 4 vCPUs (Intel Xeon).", "r²SCAN single point with band energies (10 atoms, 30 k-points, bands at 84 k-points): 13 s on 16 vCPUs (Intel Xeon).", "r²SCAN single point with band energies (10 atoms, 30 k-points, bands at 54 k-points): 21 s on 4 vCPUs (Intel Xeon).", "r²SCAN+SOC single point with band energies (10 atoms, 30 k-points, with a search for the band edges over many further k-points): 17 s on 16 vCPUs (Intel Xeon).", "Together these used 11 vCPU-minutes."]}}